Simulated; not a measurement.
{"formula": "Zr2PtGe2", "space_group": "P4/mbm", "property": "electric field gradients and quadrupole couplings", "method": {"name": "r²SCAN", "program": "dft", "known_error": "These runs use's own PAW data, which differ from the ground state's."}, "notes": ["The gradients are for atoms at rest. Vzz is the tensor's principal value of largest size. A coupling is the size of eQVzz/h, for the isotope's tabulated quadrupole moment Q (Stone, IAEA, INDC(NDS)-0833, 2021).", "Spin–orbit coupling is left out, which can move the gradients at and beside Pt. In our tests it moved some heavy elements' by next to nothing, and Bi's in Bi₂Se₃ by over half.", "We haven't compared a gradient at Pt with measurement, so the known error doesn't cover it."], "caution": "Some of these results are doubtful; see the notes after them.", "structure": {"cell": {"a": 6.565, "c": 4.127}, "sites": [["Zr", "4g", 0.1718, 0.6718, 0], ["Pt", "2b", 0, 0, 0.5], ["Ge", "4h", 0.3667, 0.8667, 0.5]], "relaxed_in": "r²SCAN", "starting_structure": "a calculated one from the Open Quantum Materials Database"}, "values": {"sites": {"Zr": {"Vzz_1e21_V_per_m2": -4.31, "asymmetry": 0.18, "isotope": "91Zr", "quadrupole_coupling_size_MHz": 18.4, "highest_NQR_line_MHz": 5.47}, "Pt": {"Vzz_1e21_V_per_m2": -10.4, "asymmetry": 0.0, "Vzz_axis": "along c"}, "Ge": {"Vzz_1e21_V_per_m2": -7.84, "asymmetry": 0.58, "isotope": "73Ge", "quadrupole_coupling_size_MHz": 37.2, "highest_NQR_line_MHz": 6.02}}}, "ground_state": {"method": "r²SCAN", "program": "dft", "energy_above_hull_meV_per_atom": 129, "magnetic_order": "none"}, "notes_on_the_results": {"notes": ["By Löwdin's projections in the DFT code, Pt's d orbitals hold 8.95 electrons, and dxy + dx²−y² − (dxz + dyz)/2 − dz² is −0.14, with z along the axis of Vzz. These counts move charge from anions to cations, so they compare only between sites with like neighbours, and to about 0.03 electron. A positive imbalance makes Vzz more positive, but uneven p orbitals, which aren't counted, often outweigh it.", "The gradient at Pt is what is left of large parts that cancel.", "At Zr and Ge, a coarser mesh of k-points may change the gradient by up to a quarter, or by 0.04 × 10²¹ V/m² where it is small."]}, "run_times": {"this_property": ["r²SCAN single point with electric field gradients (10 atoms, 2,268 k-points): 50 s on 4 vCPUs (Intel Xeon).", "r²SCAN single point with electric field gradients on a coarser k-mesh as a check (10 atoms, 1,024 k-points): 47 s on 4 vCPUs (Intel Xeon).", "r²SCAN single point (10 atoms, 504 k-points): 32 s on 4 vCPUs (Intel Xeon).", "Together these used 8.6 vCPU-minutes."]}}